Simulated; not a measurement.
{"formula": "Cu3Sc2(SeO3)6", "space_group": "P2_1/c", "property": "magnetic ground state among collinear orders", "method": {"name": "r²SCAN+U (U = 3 eV on Cu)", "program": "dft", "known_error": "It can choose the wrong order, or give one to a crystal that really has none, and on three antiferromagnets of divalent Cu in our tests, r²SCAN with a U made the strongest coupling 1.3 to 1.9 times the measured one. Its competing phases and elements may have used any of our builds. Put on one zero, their energies agreed within 0.13 meV per atom in nine of ten, but about one magnetic run in fifty ended in another state."}, "notes": ["The moments are spins alone, and a site's is that within a sphere whose radius is about 0.4 of its atom's shortest bond.", "A label such as Cu1 counts that element's sites, in the structure's order.", "In our tests on ten oxides and oxychlorides of divalent Cu, the gap in r²SCAN with a U missed measured ones by 0.4 eV on average, and was from 1.0 too narrow to 0.4 too wide."], "caution": "Some of these results are doubtful; see the notes after them.", "values": {"magnetic_order": "antiferromagnetic", "kind_of_order_is_decided_in_this_method": true, "net_moment_μB_per_formula_unit": 0.0, "site_moments_μB": {"Cu1": [0.72, -0.72], "Cu2": [0.72, -0.72], "O3": [0.05, -0.05], "O5": [0.09, -0.09], "O6": [0.06, -0.06]}, "list_of_orders": [{"order": "the ground state's order (spins opposed in all of the Cu2–Cu2 pairs at 3.07 Å, none of the Cu1–Cu2 pairs at 3.36 Å and all at 4.14 Å)", "energy_meV_per_magnetic_atom": -8.5}, {"order": "spins opposed in all of the Cu2–Cu2 pairs at 3.07 Å, none of the Cu1–Cu2 pairs at 3.36 Å and none at 4.14 Å", "energy_meV_per_magnetic_atom": -8.0}, {"order": "spins opposed in all of the Cu2–Cu2 pairs at 3.07 Å, half of the Cu1–Cu2 pairs at 3.36 Å and half at 4.14 Å", "energy_meV_per_magnetic_atom": -7.3}, {"order": "parallel spins", "energy_meV_per_magnetic_atom": 0}]}, "structure": {"cell": {"a": 5.532, "b": 19.448, "c": 9.285, "beta": 124}, "sites": [["Cu", "2a", 0, 0, 0], ["Cu", "4e", 0.2922, 0.0112, 0.676], ["Sc", "4e", 0.2715, 0.1539, 0.2416], ["Se", "4e", 0.0283, 0.7202, 0.052], ["Se", "4e", 0.2338, 0.5911, 0.8543], ["Se", "4e", 0.4283, 0.613, 0.4774], ["O", "4e", 0.0113, 0.7103, 0.2284], ["O", "4e", 0.0658, 0.1958, 0.9935], ["O", "4e", 0.0864, 0.5766, 0.3959], ["O", "4e", 0.124, 0.5365, 0.9542], ["O", "4e", 0.2956, 0.5332, 0.7365], ["O", "4e", 0.3327, 0.0554, 0.8732], ["O", "4e", 0.3943, 0.7237, 0.1471], ["O", "4e", 0.4198, 0.1043, 0.4805], ["O", "4e", 0.4771, 0.5901, 0.3169]], "relaxed_in": "r²SCAN+U (U = 3 eV on Cu)", "starting_structure": "a guess, made by putting other elements into another crystal's structure, and relaxing or resizing it with learned potentials"}, "ground_state": {"method": "r²SCAN+U", "program": "dft", "energy_above_hull_meV_per_atom": 0}, "notes_on_the_results": {"notes": ["By their coarse meshes of k-points, the list's energies can be several meV off.", "Spins are opposed in all of the Cu2–Cu2 pairs at 3.08 Å and in none of the Cu1–Cu2 pairs at 3.35 Å.", "This is the lowest state found from 19 collinear starts. The list's distances and energies, per Cu, are from rougher runs with fewer k-points, on the structure relaxed from parallel spins. With the two compared states relaxed and with the full k-points, this state lies 9.2 meV per Cu below parallel spins. The list leaves out further states, from −6.8 up.", "The electrons with a U may settle in several states, and this is the lowest that a search found in this cell."]}}